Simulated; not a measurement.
{"formula": "Hf2MnIr", "space_group": "Fm-3m", "property": "Mössbauer parameters", "of": {"nucleus": "193Ir"}, "method": {"name": "r²SCAN", "program": "dft", "known_error": "In our tests its isomer shifts missed 7 measured ones by 0.12 mm/s on average, of a range of 2.5, but none was in an alloy."}, "notes": ["The parameters are for atoms at rest. They are calculated with harder PAW data than usual. Velocities are for the γ ray of 73 keV.", "The isomer shift is against Ir metal, from the density at the nucleus by a straight line that is fitted to the measured shifts of 7 sites. So few sites make the known error itself unsure, and five of them are complex ions, which we calculated in salts of our own choice.", "The values leave out spin–orbit coupling."], "values": {"sites": {"Ir": {"isomer_shift_mm_per_s": 1.72, "quadrupole_splitting_mm_per_s": 0}}}, "structure": {"cell": {"a": 6.412}, "sites": [["Hf", "8c", 0.25, 0.25, 0.25], ["Mn", "4a", 0, 0, 0], ["Ir", "4b", 0.5, 0.5, 0.5]], "relaxed_in": "r²SCAN", "starting_structure": "a calculated one from the Materials Project"}, "ground_state": {"method": "r²SCAN", "program": "dft", "energy_above_hull_meV_per_atom": 39, "magnetic_order": "none"}, "notes_on_the_results": {"notes": ["By Löwdin's projections, Ir's d orbitals hold 7.88 electrons. These counts move charge from anions to cations, so they compare only between sites with like neighbours, and to about 0.03 electron.", "The remaining notes are on the crystal's structure and ground state.", "Spin–orbit coupling takes the ground state's density of states at the Fermi level from 0.14 to 0.11 per eV per atom. The states vary steeply with energy near the Fermi level, so their average can be far from the density at that level itself."]}, "run_times": {"this_property": ["r²SCAN single point with electric field gradients, 2 runs (4 atoms, 800 eV cutoff): 46 s (18×18×18 k-mesh) and 95 s (25×25×25 k-mesh) on 4 vCPUs (AMD EPYC).", "r²SCAN single point (4 atoms, 15×15×15 k-mesh): 13 s on 4 vCPUs (AMD EPYC).", "Together these used 10 vCPU-minutes."]}}